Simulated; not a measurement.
{"formula": "CsSmW2O8", "space_group": "P-3m1", "property": "relaxed structure and formation energy", "method": {"name": "r²SCAN", "program": "our DFT code", "known_error": "On compounds of trivalent lanthanides with 4f in the core in our tests, it missed measured volumes by 1.5% and five formation enthalpies by 0.1 eV per atom on average. Its competing phases and elements may have used any of our builds. Put on one zero, their energies agreed within 0.13 meV per atom in nine of ten, but about one magnetic run in fifty ended in another state."}, "notes": ["The values with spin–orbit coupling rest on a further run, with no atom moved. All the others leave it out. In our tests on six compounds, our DFT code and VASP differed by 0.01 eV per atom on average in the coupling's effect on the formation energy.", "The hull is built from a list of measured and predicted phases of these elements, in the same method. Most of those were relaxed by a learned potential and then loosely by DFT, which in a few left the potential's cell as it was.", "A label such as O1 counts that element's sites, in the structure's order.", "The formation energy is relative to bcc Cs, rhombohedral Sm, bcc W and O₂ molecules.", "Sm is calculated as trivalent, with its 4f electrons held in the core, so their moment and levels are left out. Its PAW file is pslibrary's, regenerated with an added f projector that was set by agreement with VASP.", "Holding 4f in the core leaves false steps in formation energy from one lanthanide to the next. In our tests against measurement, and relative to La₂O₃, the sesquioxides in plain r²SCAN are bound too weakly by 0.4 eV for each Pr, 0.25 for Nd and 0.1 for Sm, and too strongly by up to 0.1 for Tb to Er and 0.2 for Tm. Gd's and Lu's, with 4f in the valence, are 0.15 and 0.2 too weak on that scale. The steps are smaller in alloys. The energy above the hull mostly cancels these steps. A frozen 4f shell overstates the lanthanides' contraction. In our r²SCAN tests against measured cells, insulators' volumes were typically 2% too large with Pr or Nd and 1 to 2% too small with Dy to Tm, against 0.5% too large with Y, La or Lu. Sm's empty 4f level may really lie below the conduction band, and narrow the gap.", "The gap in r²SCAN is usually too narrow, unless a real 4f level lies inside it.", "With spin–orbit coupling a gap in r²SCAN is usually too narrow, so it needn't be nearer the real one than the gap without.", "Its values with spin–orbit coupling are our DFT code's without it, plus the changes that VASP finds in r²SCAN, since our DFT code can't add it with our PAW files that hold 4f electrons in the core."], "structure": {"cell": {"a": 6.098, "c": 8.249}, "sites": [["Cs", "1a", 0, 0, 0], ["Sm", "1b", 0, 0, 0.5], ["W", "2d", "1/3", "2/3", 0.2584], ["O", "2d", "1/3", "2/3", 0.0477], ["O", "6i", 0.1728, 0.8272, 0.3282]], "relaxed_in": "r²SCAN", "before_relaxation": {"source": "a calculated one from the Open Quantum Materials Database", "space_group": "P-3m1", "cell": {"a": 6.047, "c": 8.076}, "sites": [["Cs", "1a", 0, 0, 0], ["Sm", "1b", 0, 0, 0.5], ["W", "2d", "1/3", "2/3", 0.2495], ["O", "2d", "1/3", "2/3", 0.0314], ["O", "6i", 0.1706, 0.8294, 0.3227]]}}, "values": {"formation_energy_eV_per_atom": -2.708, "energy_above_hull_meV_per_atom": 44, "band_gap_eV": 5.09, "gap_is_direct": false, "least_direct_gap_eV": 5.18, "density_g_per_cm3": 4.87, "volume_Å3_per_atom": 22.14, "magnetic_order_without_4f_moments": "none", "formation_energy_with_spin_orbit_eV_per_atom": -2.689, "band_gap_with_spin_orbit_eV": 4.98, "least_direct_gap_with_spin_orbit_eV": 5.04, "dimensions_of_bonding": 3, "is_polar": false, "nearest_neighbours_Å": {"W–O": 1.74, "Sm–O": 2.31, "Cs–O": 3.27}, "neighbours": {"Cs": "12 O (6 at 3.27 and 6 at 3.54 Å)", "Sm": "6 O at 2.31 Å [SmO₆ octahedron, angles 86 to 94°]", "W": "4 O (1 at 1.74 and 3 at 1.79 Å) [WO₄ tetrahedron]", "O1": "1 W at 1.74 Å and 3 Cs at 3.54 Å", "O2": "1 W at 1.79 Å, 1 Sm at 2.31 Å and 1 Cs at 3.27 Å"}, "lowest_mixture_of_other_formulas": [{"formula": "Sm2W2O9", "space_group": "P2_1/c", "share_of_atoms": 0.542, "formation_energy_eV_per_atom": -3.011, "structure_is_by_analogy": true}, {"formula": "Cs6W11O36", "space_group": "R-3c", "share_of_atoms": 0.276, "formation_energy_eV_per_atom": -2.405}, {"formula": "Cs2WO4", "space_group": "Pnma", "share_of_atoms": 0.182, "formation_energy_eV_per_atom": -2.377, "structure_is_from": "the Materials Project"}], "energy_above_that_mixture_meV_per_atom": 21}, "notes_on_the_results": {"notes": ["DFT reaches this structure both by itself and after a learned potential has taken the relaxation's first steps. No distortion of lower symmetry was looked for, except any that an order of spins or orbitals brings, so the crystal may be unstable against one.", "Through its 6 O, Sm shares corners with 6 W. Through its 4 O, W shares corners with 3 Sm. That count leaves out Cs.", "The crystal lies 44 meV per atom above another structure of this formula, one from the Materials Project in space group C2/c. That structure has a formation energy of −2.751 eV per atom and 14.1 Å³ per atom, and is listed with 24 atoms in its primitive cell. On its own mesh of k-points, that structure's gap is 4.1 eV in r²SCAN.", "The relaxed crystal is itself among the listed phases, one built by analogy with a form of CsTmW₂O₈.", "No moments survive from a start with parallel spins.", "The band gap is indirect, from M to Γ. The least direct gap lies at Γ.", "In VASP's r²SCAN, the gap with spin–orbit coupling is 4.97 eV, against 5.09 eV without it. Its band edges weren't searched for again with spin–orbit coupling, so its gap with that may be too wide."]}, "run_times": {"relaxation_and_ground_state": ["The learned potential PET-OMat, first guess at the structure, which DFT may not use (12 atoms): 9 s on 4 vCPUs (Intel Xeon).", "Our DFT code, r²SCAN single point, 3 runs (12 atoms): from 12 s (36 k-points, spin-polarised) to 17 s (144 k-points) on 4 vCPUs (Intel Xeon), summing to 41 s.", "Our DFT code, r²SCAN relaxation, 2 runs (12 atoms, 36 k-points): 14 s (5 steps) and 17 s (7 steps) on 4 vCPUs (Intel Xeon).", "Our DFT code, r²SCAN single point with band energies, 2 runs (12 atoms, 36 k-points): 9 s (bands at 21 k-points) and 16 s (bands at 46 k-points) on 4 vCPUs (Intel Xeon)."]}}